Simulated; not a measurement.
{"formula": "Bi2WO6", "space_group": "Pca2_1", "property": "a calculation that gave no result", "of": "the paramagnet's gap, local moments and mass enhancement, from its d electrons' repulsion", "method": {"name": "DFT+DMFT, starting from the crystal as relaxed in r²SCAN", "program": "Quantum ESPRESSO 7.5", "settings": {"double_counting": "following", "kelvin": 600, "anion_u": true}, "in_general": "Dynamical mean-field theory solves open d shells' density–density repulsion by quantum Monte Carlo, without magnetic order, spin–orbit coupling or correlations between atoms. It starts from DFT, with a fixed U lowering anions' p levels. U is from linear response (±0.5 eV), and J 70% of the atom's. Gaps are mostly within 1 eV of measurement (Fe₂O₃'s is nearly doubled), γ within about threefold. Some Mott insulators stay metallic. Its bands are r²SCAN's, or PBEsol's if that loop fails, lets a d count run away or loses a high spin. In our tests its gaps on r²SCAN's and PBEsol's bands differed by up to about 0.8 eV, either way. On r²SCAN's its γ was lower in 9 of 10 metals, typically by 15%, and so further below measurement in 8. On r²SCAN's bands over a third of the high-spin oxides of Mn, Fe and Co didn't settle, and so got no values. On PBEsol's, the fluoride MnF₂'s gap is 2 to 4 eV too narrow. Quantum ESPRESSO gives the bands and U. TRIQS gives the orbitals and lattice sums, and w2dynamics the Monte Carlo, which TRIQS repeats. Our own scripts run the loop, fit the self-energy, and derive gaps, masses and γ."}, "notes": ["Its times may leave out other runs that it had begun."], "structure": {"cell": {"a": 5.48, "b": 16.569, "c": 5.5}, "sites": [["Bi", "4a", 0.0228, 0.0768, 0], ["Bi", "4a", 0.0242, 0.5768, 0.4917], ["W", "4a", -0.0042, 0.7503, 0.0297], ["O", "4a", 0.0701, 0.1422, 0.6092], ["O", "4a", 0.0755, 0.643, 0.0977], ["O", "4a", 0.2149, 0.7694, 0.7952], ["O", "4a", 0.2283, 0.2688, 0.8498], ["O", "4a", 0.2356, 1.0003, 0.2863], ["O", "4a", 0.2352, 0.5005, 0.7766]], "relaxed_in": "r²SCAN", "starting_structure": "a measured one from the Crystallography Open Database"}, "notes_on_the_results": {"notes": ["In PBEsol without spin, the d shell of W has under 0.25 states in the nearest 1.5 eV of the filled bands or of the empty ones. That is this method's cut-off, so it finds no open shell to correlate."]}, "run_times": {"this_calculation": ["Quantum ESPRESSO, PBEsol ground state with its orbital projections (36 atoms): 2.4 min on 16 vCPUs (Intel Xeon)."]}}